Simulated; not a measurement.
{"formula": "C9H6Br2Cl2N4O2", "space_group": "P-1", "property": "band gap", "method": {"name": "HSE06, without phonons or spin–orbit coupling, but for the values that name the coupling", "program": "dft", "known_error": ""}, "notes": ["Coordinates of k are in the reciprocal axes of the conventional cell."], "structure": {"cell": {"a": 6.832, "b": 8.559, "c": 10.973, "alpha": 99.58, "beta": 99.73, "gamma": 94.57}, "sites": [["C", "2i", -0.0023, 0.1143, 0.3665], ["C", "2i", 0.0861, 0.5393, 0.7594], ["C", "2i", 0.0912, 0.5301, 0.229], ["C", "2i", 0.1443, 0.0271, 0.1847], ["C", "2i", 0.1473, 0.6797, 0.8645], ["C", "2i", 0.1528, 0.4398, 0.1152], ["C", "2i", 0.1497, 0.1316, 0.2995], ["C", "2i", 0.1602, 0.0019, 0.6827], ["C", "2i", 0.1665, 0.0991, 0.8008], ["H", "2i", 0.0067, 0.2264, -0.0124], ["H", "2i", 0.0025, 0.1911, 0.4562], ["H", "2i", 0.2904, 0.9552, 0.0395], ["H", "2i", 0.3198, 0.2883, 0.9344], ["H", "2i", 0.4182, 0.1113, 0.1538], ["H", "2i", 0.4312, 0.2311, 0.8068], ["O", "2i", 0.2953, 0.7755, 0.885], ["O", "2i", 0.3042, 0.4669, 0.0745], ["N", "2i", -0.0013, 0.6811, 0.9358], ["N", "2i", 0.0141, 0.0826, 0.8626], ["N", "2i", 0.2933, 0.035, 0.1192], ["N", "2i", 0.3228, 0.2085, 0.8554], ["Br", "2i", 0.2312, 0.4816, 0.6352], ["Br", "2i", 0.2504, 0.7012, 0.3324], ["Cl", "2i", 0.3507, 0.0286, 0.5998], ["Cl", "2i", 0.3492, 0.2777, 0.3545]], "relaxed_in": "r²SCAN+rVV10", "starting_structure": "a measured one from the Crystallography Open Database"}, "values": {"band_gap_eV": 1.67, "gap_type": "indirect", "valence_top_at": "zone-boundary point k = (0.5, 0.5, −0.5)", "conduction_bottom_at": "zone-boundary point k = (0, 0.5, −0.5)", "least_direct_gap_eV": 1.8, "least_direct_gap_at": "zone-boundary point k = (0.5, 0.5, −0.5)", "band_gap_with_spin_orbit_eV": 1.67}, "ground_state": {"method": "r²SCAN+rVV10", "program": "dft", "energy_above_hull_meV_per_atom": 217, "band_gap_eV": 0.95, "magnetic_order": "none"}, "notes_on_the_results": {"notes": ["Spin–orbit coupling doesn't change the gap in r²SCAN on this structure, and so is taken not to change HSE06's."]}, "run_times": {"this_property": ["HSE06 single point with band energies (50 atoms, 20 k-points, bands at 6 k-points): 42 s on 32 vCPUs (Intel Xeon).", "r²SCAN single point, 2 runs (50 atoms): 8 s (16 k-points) and 37 s (72 k-points) on 16 vCPUs (Intel Xeon).", "r²SCAN single point with band energies, 3 runs (50 atoms, 45 k-points): from 16 s (bands at 15 k-points) to 60 s (bands at 129 k-points) on 16 vCPUs (Intel Xeon), summing to 2.0 min.", "r²SCAN+SOC single point with band energies (50 atoms, 30 k-points, with a search for the band edges over many further k-points): 78 s on 16 vCPUs (Intel Xeon).", "Together these used 87 vCPU-minutes.", "Of these, the runs added for a study of the band edges with spin–orbit coupling (methods run: r²SCAN, r²SCAN+SOC) used 65 vCPU-minutes.", "A calculation may also rest on runs that weren't added for it."]}}